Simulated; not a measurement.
{"formula": "LaRh3Ge2", "space_group": "P6/mmm", "property": "optical response and colour of a metal", "method": {"name": "r²SCAN", "program": "dft", "known_error": "In our tests on 21 metals, its reflectance near 633 nm missed the measured one by 4 percentage points in the median, but by 19 to 28 in copper, TiN and AuAl₂, and in an earlier test by 38 in VN."}, "notes": ["The spectrum is that of independent particles, without local fields or spin–orbit coupling. The free electrons' damping isn't calculated, but taken as 0.1 eV. The transitions between bands are smeared by 0.1 eV, and their lifetimes, which would smooth peaks and dips, are left out.", "A reflectance is a flat surface's at normal incidence, and the colour is that of its mirror reflection in daylight. They and ε are means over polarisations. The film is free-standing and has that mean ε, and the sunlight is AM1.5G. The sphere is far smaller than the wavelength, and a value for a range is a mean over photon energy.", "r²SCAN misplaces the f levels of La, so the transitions from or to them are unreliable.", "The lowest plasmon is taken as the first energy at which ε₁ rises through zero with an ε₂ under 2, or under 5 if that zero is sharp. The strongest peak of energy loss can lie far higher. Over 8 eV ε₁ often grazes zero, so the plasmon can be many eV wide, and another zero could have counted. Its energy hasn't been tested against measurement."], "values": {"unscreened_plasma_energy_of_free_electrons_eV": 4.51, "least_unscreened_plasma_energy_over_polarisations_eV": 2.69, "polarisation_of_plasmon_and_onset": "along c", "lowest_plasmon_eV": 14.24, "interband_onset_eV": null, "reflectance_percent": {"450 nm": 42, "550 nm": 60, "633 nm": 64, "650 nm": 63}, "permittivity_at_633_nm": {"ε1": 0.2, "ε2": 22}, "interband_ε2": {"0.5 eV": 38, "0.75 eV": 42, "1 eV": 32, "1.25 eV": 24, "1.5 eV": 19, "2 eV": 22, "3 eV": 12, "5 eV": 8.0}, "colour_CIELAB": {"L*": 81, "a*": 1, "b*": 16, "C*": 16}, "sunlight_absorbed_by_an_opaque_piece_percent": 41, "daylight_through_a_10_nm_film_percent": 27, "width_of_hyperbolic_range_eV": 0.0, "absorption_of_a_small_sphere_in_water_um2_per_um3": {"400 to 700 nm": 18, "700 to 1350 nm": 4.4}, "mean_interband_ε2_from_800_to_2500_nm": 30}, "structure": {"cell": {"a": 5.678, "c": 3.76}, "sites": [["La", "1a", 0, 0, 0], ["Rh", "3g", 0.5, 0, 0.5], ["Ge", "2c", "1/3", "2/3", 0]], "relaxed_in": "r²SCAN", "starting_structure": "a calculated one from the Open Quantum Materials Database"}, "ground_state": {"method": "r²SCAN", "program": "dft", "energy_above_hull_meV_per_atom": 21, "magnetic_order": "none"}, "notes_on_the_results": {"notes": ["The free electrons' plasma energy is 4.51 eV (2.7 across c and 6.8 along c). The plasmon is given for light polarised along c, where the crystal conducts best. That polarisation's ε₁ first rises through zero at 2.66 eV, but with an ε₂ of 8.2 that is too damped to count as a plasmon. The lowest zero that is sharp, or has little loss, is the plasmon at 14.24 eV.", "Up to 8 eV, the mean ε₂ of the transitions between bands has a local peak of 9.0 at 6.8 eV. For light polarised along c, the ε₂ of the transitions between bands is already over 1 at 0.3 eV, the lowest energy that is looked at, so no onset is given. A clear window, in which it stays under 1 just above the plasmon, is looked for only where the plasmon lies under 5 eV.", "At 633 nm, by axis, ε is 7.9 + 29i across c and −15 + 8.7i along c. Depending on the polarisation, it reflects 56% across c and 79% along c, a contrast of 23 points.", "Between 0.5 and 5 eV, a small sphere of it in water absorbs with its most prominent peak at 2.50 eV, where its cross-section for each volume is 26 μm² per μm³ and ε is −2.7 + 7.5i for the polarisation that absorbs most. By 5 eV that cross-section has risen further, to 46. The sphere's plasmon needs ε₁ near −3.5 and a small ε₂.", "From 4.59 eV to 6.74 eV, ε₁ is negative for one polarisation and positive for another, and that is the widest of several such stretches. But to count as hyperbolic it has to be larger in size than ε₂ in both, and no such range is 0.05 eV wide. Within that stretch it comes nearest at 6.32 eV, where ε is 2.9 + 7.3i across c and −2.7 + 5.9i along c.", "The remaining notes are on the crystal's structure and ground state.", "The crystal lies 21 meV per atom above another structure of this formula, one built by analogy with a form of LaRh₃Si₂, in space group Imma."]}, "run_times": {"this_property": ["r²SCAN single point with independent-particle optics (6 atoms, 768 k-points, 106 bands, k·p interpolation between the k-points): 71 s on 4 vCPUs (AMD EPYC)."]}}